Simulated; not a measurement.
{"formula": "Pt2SnS6", "space_group": "C2/m", "property": "large polarons", "method": {"name": "r²SCAN+rVV10, by Fröhlich's model and Feynman's solution of it, from the band masses, the Born charges and the vibrations at Γ, with the response to a field in r²SCAN", "program": "dft", "known_error": "In our tests on six simple semiconductors and halides, the electrons' coupling lay within 20% of the value that follows from measurements in five (listed by Devreese, arXiv:cond-mat/0004497) and was half of it in CuCl (whose measured phonon we took from memory), and holes, edges of d or f bands and compounds of Pb, Bi or Po weren't tested."}, "notes": ["Spin–orbit coupling is left out. Where an edge is made of the levels of Pt or Sn, other than s levels, it can change that carrier's mass severalfold, and the other values change with the mass.", "Masses are in electron masses, at the polar phonons' energy from each band edge, and α is the Fröhlich coupling. The model leaves out short-range forces, which can trap a carrier whatever its α.", "Here k is in the reciprocal vectors of the cell that is given.", "The remaining notes are on the crystal's structure and ground state.", "The gap in r²SCAN+rVV10 is typically 20 to 30% too narrow, by our tests."], "caution": "Some of these results are doubtful; see the notes after them.", "structure": {"cell": {"a": 11.417, "b": 3.579, "c": 9.937, "beta": 113.78}, "sites": [["Pt", "4i", 0.3312, 0, 0.6641], ["Sn", "2a", 0, 0, 0], ["S", "4i", 0.0165, 0, 0.2647], ["S", "4i", 0.3206, 0, 0.42], ["S", "4i", 0.3257, 0, 0.9016]], "relaxed_in": "r²SCAN+rVV10", "starting_structure": "a calculated one from the Alexandria database"}, "values": {"electron_frohlich_coupling": 0.406, "electron_polaron_binding_meV": 11, "electron_polaron_mass_m_e": 0.65, "hole_frohlich_coupling": null, "hole_polaron_binding_meV": null, "hole_polaron_mass_m_e": null, "mean_longitudinal_polar_phonon_meV": 27}, "ground_state": {"method": "r²SCAN+rVV10", "program": "dft", "energy_above_hull_meV_per_atom": 0, "magnetic_order": "none"}, "notes_on_the_results": {"notes": ["ε∞ is 9.57 and ε₀ is 12.4, and 1/ε∞ − 1/ε₀, as a mean over directions, is 0.0224. The longitudinal polar modes that screen most lie between 12 and 41 meV. One mean stands for them only roughly.", "Electrons, at a point near k = (0, 0.29, 0): the conductivity mass is 0.61, and α uses ⟨√m⟩² = 0.62. Summed over the polar modes, α is 0.41, and with a mean phonon of 27 meV the length √(ħ/2mω) is 15.1 Å. The polaron is bound by 11.0 meV, and its mass is 0.65.", "Holes, at a point near k = (0.02, 0.08, 0.07): the conductivity mass is 1.3, and α uses ⟨√m⟩² = 1.7. Summed over the polar modes, α is 0.67, and with a mean phonon of 28 meV the length √(ħ/2mω) is 9.1 Å. The polaron is bound by 18.9 meV, and its mass is 1.5. With the band's anisotropy, the coupling is taken to add to the polaron's mass as α = 0.94 would in a round band. By direction and band, the masses run from about 0.53 to 6.2 or more, so one mass stands for them only roughly. None of these numbers for the holes counts as a value, since in r²SCAN+rVV10 another valley at a point near k = (1, 0, −0.5), or a flat stretch of the band, lies within 0.05 eV of their edge, and the model leaves that out.", "With so narrow a calculated gap, ε∞ and a light band's mass can be far off, and the polarons' values with them."]}, "run_times": {"this_property": ["r²SCAN+rVV10 finite-difference Γ-point phonons with their ground state (9 atoms, 120 k-points): 55 s on 16 vCPUs (AMD EPYC).", "r²SCAN DFPT permittivity and Born charges with their ground state (9 atoms, 120 k-points, further k-points of its own for the field's response): 32 s on 16 vCPUs (AMD EPYC).", "r²SCAN+rVV10 single point with band energies, 2 runs (9 atoms, 54 k-points): 10 s (bands at 197 k-points) and 14 s (bands at 393 k-points) on 16 vCPUs (AMD EPYC).", "r²SCAN+rVV10 single point with band energies, 6 runs (9 atoms, 54 k-points): from 8 s (bands at 1 k-point) to 11 s (bands at 15 k-points) on 4 vCPUs (AMD EPYC), summing to 53 s.", "Together these used 33 vCPU-minutes."]}}